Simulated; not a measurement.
{"formula": "CdSiP2", "space_group": "I-42d", "property": "point defect", "of": {"defect": "O on P's site"}, "method": {"name": "r²SCAN supercell at one k-point, searched from several starting structures in PBEsol, corrected for its size, and set against HSE06's band edges, with the energies of the states that are stable or nearly so from a larger supercell of 96 atoms", "program": "VASP 6.6.1, with our DFT code for the band edges and the permittivity, and pydefect 0.10.1 for the correction", "known_error": "Twenty donors' levels were 0.15 eV from measured ones on average, but the seven deeper than 0.1 eV were 0.4 off and the worst 1.4; formation energies were 0.5 eV off for Schottky and Frenkel pairs, nearly all in halides, and a like calculation of neutral oxygen vacancies was 0.8 eV off; those tests had no larger supercell."}, "notes": ["Charges from +1 to −1 were calculated, in a supercell of 48 atoms whose images lie 10.4 Å apart. There, at one mean-value k-point, away from Γ, VASP relaxed nine defect structures with PBEsol, and then, with r²SCAN, the best at each charge that the defect held. A relaxation stops, often at its first step in the second functional, once it is predicted to gain under 4 meV more in the first or 8 meV in the second, and that gain is counted. One that runs out of steps may have up to 50 meV left. The size correction (after Kumagai and Oba) uses a static permittivity of 11.8 to 12.3 by axis.", "O₂ is taken as no richer than at 1000 K and 1 bar, and all else is at 0 K.", "Only the nearest neighbours are listed, so longer bonds may be left out.", "The remaining notes are on the crystal's structure and ground state.", "The gap in r²SCAN is typically 20 to 30% too narrow, by our tests."], "caution": "Some of these results are doubtful; see the notes after them.", "structure": {"cell": {"a": 5.694, "c": 10.482}, "sites": [["Cd", "4a", 0, 0, 0], ["Si", "4b", 0, 0, 0.5], ["P", "8d", 0.2962, 0.25, 0.125]], "relaxed_in": "r²SCAN", "starting_structure": "a calculated one from the Open Quantum Materials Database"}, "values": {"host_band_gap_eV": 2.01, "stable_charges": [1, -1], "further_charges_may_be_stable": true, "transition_levels": [{"charges": "+1/-1", "above_valence_band_eV": 1.64, "below_conduction_band_eV": 0.37}], "formation_energy_with_fermi_level_at_valence_band_top_eV": {"+1": 0.98, "0": 2.67, "-1": 4.25}, "formation_energy_with_fermi_level_in_mid_gap_eV": 1.98, "growth_for_these_energies": {"favours_the_defect": "most", "chemical_potentials_from_elements_at_0_K_eV": {"O": -4.33, "P": -0.38}, "in_equilibrium_with": ["elemental Cd", "solid SiO₂ from the Materials Project"]}, "capture_of_a_carrier": {"charge_before": -1, "captures": "hole", "zero_phonon_line_eV": 1.58, "relaxation_energy_eV": 0.35, "mean_phonon_energy_meV": 26, "huang_rhys_factor": 13.6, "classical_barrier_to_nonradiative_capture_eV": 1.09, "emission_peak_if_radiative_eV": 1.23, "emission_width_at_300_K_eV": 0.33}}, "ground_state": {"method": "r²SCAN", "program": "our DFT code", "energy_above_hull_meV_per_atom": 0, "magnetic_order": "none"}, "notes_on_the_results": {"notes": ["Aligned by the mean electrostatic potential, HSE06's valence-band top lies 0.30 eV below r²SCAN's, and its conduction-band bottom 0.10 eV above r²SCAN's, whose gap is 1.61 eV with the supercell's settings. Unless it is said below, a deep level stays put while those edges move, so its depth changes by that edge's shift.", "With r²SCAN, VASP also relaxed the states that are stable or nearly so in a larger supercell, of 96 atoms whose images lie 13.2 Å apart, and corrected them likewise. That changed their energies by +0.03 eV at +1, +0.02 eV at 0 and +0.06 eV at −1. The results include those changes, while the structures, the relaxation that follows a capture and any other state's energy are the first cell's. Counting from the valence-band top, the first cell alone gave (+1/−1) at 1.63 eV.", "The level (+1/−1) takes more than one electron at once, but there the charge 0 lies 0.06 eV higher, so near that a negative U isn't shown.", "At a charge of +1, it has 2 Si at 1.71 Å, where P had 2 Si at 2.26 Å and 2 Cd at 2.57 Å (of which 2 Cd are now 3.44 to 3.49 Å away), and lies 0.7 Å off the site. At a charge of −1, it has 2 Si at 1.69 Å, where P had 2 Si at 2.26 Å and 2 Cd at 2.57 Å (of which 2 Cd are now 3.02 to 3.05 Å away), and lies 1.0 Å off the site.", "At a charge of −1 the defect can capture a hole from the valence-band top, which frees 1.58 eV. The atoms then move, by 5.1 amu^½ Å in mass-weighted distance, and give 0.35 eV to phonons, so the emission peaks at 1.23 eV. Of that relaxation, 0.04 eV is the correction for the cell's size, mostly for the ions' polarisation beyond it. The motion and its forces are only those within the cell. By the forces that set off that motion, the phonons' mean energy is 26 meV, and so the Huang–Rhys factor is 14. That makes the band 0.22 eV wide at half its height in the cold, and 0.33 eV at 300 K. The two states' parabolas cross 1.1 eV up, which is the classical barrier to capture without light. Any error in HSE06's gap passes into these energies. This capture is at the level (0/−1), 1.58 eV above the valence-band top and 0.43 eV below the conduction-band bottom. That isn't among the levels above, since the state at a charge of 0 misses being stable by 0.06 eV where it comes nearest. In that state, with one unpaired electron and 60% of the atoms' spin on two Cd, one O and one P, it has 2 Si at 1.72 Å, where P had 2 Si at 2.26 Å and 2 Cd at 2.57 Å (of which 2 Cd are now 3.04 to 3.08 Å away), and lies 0.8 Å off the site. Stiff modes rule the phonons' mean energy, so the Huang–Rhys factor is a lower bound. In our tests in GaN, this method's emission peaks were 0.15 to 0.9 eV too low.", "These further numbers aren't settled. At a charge of 0 the search for a trapped electron found one that is bound by 0.40 eV, but only 20% of it lies on its leading atom. The distortion that traps the electron costs 0.67 eV, so that its light would peak at 0.93 eV."]}, "run_times": {"this_property": ["Our DFT code, r²SCAN single point (8 atoms, 75 k-points): 7 s on 4 vCPUs (AMD EPYC).", "Our DFT code, HSE06 single point with band energies (8 atoms, 75 k-points, bands at 3 k-points): 36 s on 16 vCPUs (AMD EPYC).", "Our DFT code, r²SCAN single point with band energies (8 atoms, 5×5×5 k-mesh, bands at 4 k-points): 8 s on 4 vCPUs (AMD EPYC).", "Our DFT code, r²SCAN DFPT Γ-point phonons, permittivity and Born charges with their ground state (8 atoms, 5×5×5 k-mesh, further k-points of its own for the field's response): 20 s on 16 vCPUs (AMD EPYC).", "pydefect, finite-size charge corrections, 14 runs: 2 to 3 s each on 4 vCPUs (Intel Xeon), summing to 30 s.", "Its runs, timed or not, include those on the perfect crystal, and any on an element, but not those behind its hull of competing phases."]}}